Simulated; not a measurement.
{"formula": "SrAg2Ga6", "space_group": "Immm", "property": "orbital make-up of the electronic states", "method": {"name": "r²SCAN, with Löwdin's projections of the states", "program": "our DFT code", "known_error": "In our tests on 61 crystals, our DFT code and VASP agreed within 0.05 eV on a centre and 1 point on a share nine times in ten, but another choice of orbitals often changes a share by 10 to 60% of itself, and typically moves a centre by 0.1 eV, or by 0.3 for an early metal's d and 0.7 for a metal's p."}, "notes": ["Our DFT code projects the states on free atoms' orbitals, made orthogonal by Löwdin's method, and our own script averages over energy, so counts and shares are approximate.", "A shell's centre is the mean energy of the middle 80% of its filled states, over all its element's atoms, and its marks are the means around their 10% and 90% points. Its count includes its share of the bonds, so a formally empty shell has one too.", "Energies are from the Fermi level, and states are counted down to −12 eV, or −17 for Ga 4s and Ga 4p. A shell may have gaps between its marks, so its centre is a mean and needn't be a level. Weight in a distant band can pull a mark far out, and the centre too.", "Densities of states are of both spins, and are converged to about 5%, except beside narrow peaks and in dips. Those at the Fermi level are averaged over about 0.1 eV, so beside a steep edge they take in its tail.", "The rest of the states lies in shells that aren't named, such as most elements' outer s, or in no orbital, as between the atoms. Most metals' empty p shells aren't projected on, so their neighbours' counts and shares take in part of that weight.", "The empty d shell of Sr is projected on for the shares, and not for the counts.", "The d shell of Sr is wide enough to take in part of the neighbours' states, so its weight at the Fermi level can be too high."], "values": {"filled_shells": {"Ag 4d": {"electrons_per_atom": 9.7, "centre_eV": -5.31, "lower_mark_eV": -6.4, "upper_mark_eV": -4.1}, "Ga 4s": {"electrons_per_atom": 1.1, "centre_eV": -6.66, "lower_mark_eV": -9.5, "upper_mark_eV": -2.2}, "Ga 4p": {"electrons_per_atom": 2.3, "centre_eV": -3.24, "lower_mark_eV": -7.7, "upper_mark_eV": -0.6}}, "states_at_the_fermi_level_per_eV_per_atom": 0.32, "mean_states_per_eV_per_atom_in_ranges_from_the_fermi_level": {"−1.5 to 0 eV": 0.37, "−0.3 to 0 eV": 0.37, "0 to 0.3 eV": 0.29, "0 to 1.5 eV": 0.28}, "shares_at_the_fermi_level_percent": {"Ga 4p": 75, "Sr 4d": 7, "Ga 4s": 7, "Ag 4d": 6, "the rest": 5}, "states_at_the_fermi_level_per_eV_per_atom_of_its_element": {"Sr 4d": 0.2, "Ag 4d": 0.093, "Ga 4s": 0.032, "Ga 4p": 0.37}}, "structure": {"cell": {"a": 4.3, "b": 7.348, "c": 11.755}, "sites": [["Sr", "2a", 0, 0, 0], ["Ag", "4j", 0.5, 0, 0.3842], ["Ga", "4h", 0, 0.1698, 0.5], ["Ga", "8l", 0, 0.3083, 0.3034]], "relaxed_in": "r²SCAN", "starting_structure": "a calculated one from the Alexandria database"}, "ground_state": {"method": "r²SCAN", "program": "our DFT code", "energy_above_hull_meV_per_atom": 100, "magnetic_order": "none"}, "notes_on_the_results": {"notes": ["Within 1.5 eV of the Fermi level the density of states, per eV and atom and averaged over about 0.1 eV, is highest (0.47) at −1.40 eV. Within 1.5 eV of the Fermi level it is lowest (0.23) at +1.20 eV."]}, "run_times": {"this_property": ["Our DFT code, r²SCAN single point with density of states, 2 runs (9 atoms, 10×10×10 k-mesh, 18×18×18 k-mesh for the density of states): 41 to 51 s each on 16 vCPUs (AMD EPYC).", "Of these, the runs added for the analysis of the shells (methods run: r²SCAN) used 14 vCPU-minutes.", "Of these, the runs added for the analysis of the Fermi level (methods run: r²SCAN) used 11 vCPU-minutes.", "A calculation may also rest on runs that weren't added for it."]}}